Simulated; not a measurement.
{"formula": "Ca2MgBiSb", "space_group": "Cmc2_1", "property": "relaxed structure and formation energy", "method": {"name": "r²SCAN+rVV10", "program": "our DFT code", "known_error": "On compounds with a large volume per atom in our tests, it missed measured formation enthalpies by 0.06 eV per atom and volumes by 1.7% on average. Its competing phases and elements may have used one too. Put on one zero, their energies agreed within 0.13 meV per atom in nine of ten, but about one magnetic run in fifty ended in another state."}, "notes": ["A learned potential took the relaxation's first steps, and DFT finished it. No distortion of lower symmetry was looked for, except any that an order of spins or orbitals brings, so the crystal may be unstable against one.", "The values with spin–orbit coupling rest on a further run, with no atom moved. All the others leave it out. In our tests on six compounds, our DFT code and VASP differed by 0.01 eV per atom on average in the coupling's effect on the formation energy.", "The hull is built from a list of measured and predicted phases of these elements, in the same method. Most of those were relaxed by a learned potential and then loosely by DFT, which in a few left the potential's cell as it was.", "Without spin–orbit coupling, which lowers free atoms of Tl, Pb, Bi and Po, the cohesive energy is too high.", "A label such as Ca1 counts that element's sites, in the structure's order.", "Our list of phases has no other structure of this formula, so none was compared.", "Its two gaps alone don't show whether spin–orbit coupling has inverted the bands.", "Without spin–orbit coupling, the gap in r²SCAN+rVV10 of a compound of Pb, Bi or Po can be far wider than the real one, as it is in PbTe and Bi₂Te₃.", "With spin–orbit coupling a gap in r²SCAN+rVV10 is usually too narrow, unless the bands are inverted, so it needn't be nearer the real one than the gap without."], "caution": "Some of these results are doubtful; see the notes after them.", "values": {"formation_energy_eV_per_atom": -0.985, "energy_above_hull_meV_per_atom": 0, "cohesive_energy_eV_per_atom": 3.3, "band_gap_eV": 0.54, "gap_is_direct": false, "least_direct_gap_eV": 0.9, "density_g_per_cm3": 4.81, "volume_Å3_per_atom": 30.06, "magnetic_order": "none", "formation_energy_with_spin_orbit_eV_per_atom": -0.972, "band_gap_with_spin_orbit_eV": 0.23, "least_direct_gap_with_spin_orbit_eV": 0.64, "dimensions_of_bonding": 3, "is_polar": true, "nearest_neighbours_Å": {"Mg–Bi": 2.84, "Mg–Sb": 2.89, "Ca–Bi": 3.2}, "neighbours": {"Ca1": "1 Bi at 3.20 Å, 4 Sb (2 at 3.20 and 2 at 3.21 Å), 4 Mg (2 at 3.39 and 2 at 3.63 Å) and 3 Ca (2 at 3.73 and 1 at 3.76 Å)", "Ca2": "4 Bi (2 at 3.23, 1 at 3.48 and 1 at 3.85 Å), 2 Sb at 3.29 Å, 1 Mg at 3.75 Å and 1 Ca at 3.76 Å", "Mg": "2 Bi at 2.84 Å, 2 Sb at 2.89 and 2.99 Å and 5 Ca (2 at 3.39, 2 at 3.63 and 1 at 3.75 Å)", "Bi": "2 Mg at 2.84 Å (111° apart) and 5 Ca at 3.20 to 3.85 Å [1 more Ca at 4.06 Å]", "Sb": "2 Mg at 2.89 and 2.99 Å and 6 Ca (2 at 3.20, 2 at 3.21 and 2 at 3.29 Å)"}, "lowest_mixture_of_other_formulas": [{"formula": "Ca2MgBi2", "space_group": "Cmc2_1", "share_of_atoms": 0.5, "formation_energy_eV_per_atom": -0.899, "structure_is_from": "OQMD"}, {"formula": "Ca2MgSb2", "space_group": "Cmc2_1", "share_of_atoms": 0.5, "formation_energy_eV_per_atom": -1.065, "structure_is_from": "OQMD"}], "energy_above_that_mixture_meV_per_atom": -3}, "structure": {"cell": {"a": 4.685, "b": 17.576, "c": 7.301}, "sites": [["Ca", "4a", 0, 0.0218, 0], ["Ca", "4a", 0, 0.1953, 0.3023], ["Mg", "4a", 0, 0.4012, 0.1681], ["Bi", "4a", 0, 0.1784, 0.777], ["Sb", "4a", 0, 0.4356, 0.7814]], "relaxed_in": "r²SCAN+rVV10", "before_relaxation": {"source": "a calculated one from the Open Quantum Materials Database", "space_group": "Cmc2_1", "cell": {"a": 4.709, "b": 17.662, "c": 7.382}, "sites": [["Ca", "4a", 0, 0.0223, 0], ["Ca", "4a", 0, 0.1946, 0.3134], ["Mg", "4a", 0, 0.4012, 0.1672], ["Bi", "4a", 0, 0.1792, 0.7789], ["Sb", "4a", 0, 0.4355, 0.7811]]}}, "notes_on_the_results": {"notes": ["With a gap as narrow as this crystal's, r²SCAN+rVV10 can put the wrong valley lowest, as it does in Ge.", "The formation energy is relative to fcc Ca, hcp Mg, rhombohedral Bi and rhombohedral Sb.", "The relaxed crystal is itself among the listed phases, one from OQMD.", "No moments survive from a start with parallel spins.", "The band gap is indirect, from Γ to the zone-boundary point k = (0, 1, 0). The least direct gap lies at a point near k = (0, 0.36, 0). Here k is in the reciprocal axes of the conventional cell."]}, "run_times": {"relaxation_and_ground_state": ["The learned potential PET-MAD, first guess at the structure, which DFT may not use (10 atoms): 17 s on 4 vCPUs (AMD EPYC).", "Our DFT code, r²SCAN+rVV10 single point, 3 runs (10 atoms): from 16 s (48 k-points) to 33 s (160 k-points) on 4 vCPUs (AMD EPYC), summing to 74 s.", "Our DFT code, r²SCAN+rVV10 relaxation (10 atoms, 60 k-points, 6 steps): 17 s on 16 vCPUs (AMD EPYC).", "Our DFT code, r²SCAN+rVV10 single point with band energies (10 atoms, 120 k-points, bands at 102 k-points): 19 s on 16 vCPUs (AMD EPYC).", "Our DFT code, r²SCAN+rVV10 single point with band energies, 4 runs (10 atoms, 120 k-points): from 25 s (bands at 7 k-points) to 36 s (bands at 23 k-points) on 4 vCPUs (AMD EPYC), summing to 2.1 min.", "Our DFT code, r²SCAN+rVV10+SOC single point with band energies, 2 runs (10 atoms, 48 k-points): 27 s (with a search for the band edges over many further k-points) and 29 s (bands at 13 k-points) on 16 vCPUs (AMD EPYC).", "Together these used 39 vCPU-minutes."]}}